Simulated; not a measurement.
{"formula": "NaTcF6", "space_group": "P312", "property": "relaxed structure and formation energy", "method": {"name": "r²SCAN", "program": "dft", "known_error": "On oxides and halides in our tests, it missed measured formation enthalpies by 0.07 eV per atom and volumes by 1% on average. Its competing phases and elements may have used any of our builds. Put on one zero, their energies agreed within 0.13 meV per atom in nine of ten, but about one magnetic run in fifty ended in another state."}, "notes": ["A learned potential took the relaxation's first steps, and DFT finished it. No distortion of lower symmetry was looked for, except any that an order of spins or orbitals brings, so the crystal may be unstable against one.", "The hull is built from a list of measured and predicted phases of these elements, in the same method. Most of those were relaxed by a learned potential and then loosely by DFT, which in a few left the potential's cell as it was.", "In our tests the cohesive energies of 22 transition metals missed by 0.4 eV per atom on average, and a compound carries its elements' errors in proportion.", "The density takes Tc's mass number as 98.", "The formation energy is relative to bcc Na, hcp Tc and F₂ molecules.", "Technetium has no stable isotope, so this crystal is radioactive.", "Its gap is called direct or indirect in the zone of the magnetic cell, which is twice as large as the crystal's primitive cell and folds its bands.", "r²SCAN can choose the wrong magnetic order, or give one to a crystal that really has none."], "caution": "Some of these results are doubtful; see the notes after them.", "values": {"formation_energy_eV_per_atom": -2.547, "energy_above_hull_meV_per_atom": 0, "cohesive_energy_eV_per_atom": 4.12, "band_gap_eV": 0.39, "gap_is_direct": false, "least_direct_gap_eV": 0.43, "density_g_per_cm3": 3.39, "volume_Å3_per_atom": 14.39, "magnetic_order": "antiferromagnetic", "kind_of_order_is_decided_in_this_method": false, "net_moment_μB_per_formula_unit": 0.0, "dimensions_of_bonding": 3, "is_polar": false, "nearest_neighbours_Å": {"Tc–F": 1.88, "Na–F": 2.29}, "neighbours": {"Na": "6 F at 2.29 Å [NaF₆ octahedron, angles 87 to 100°]", "Tc": "6 F at 1.88 Å [TcF₆ octahedron]", "F": "1 Tc at 1.88 Å and 1 Na at 2.29 Å"}, "shortest_distances_of_other_pairs_Å": {"Na–Tc": 3.89}, "lowest_mixture_of_other_formulas": [{"formula": "Na2TcF6", "space_group": "P4_2/mnm", "share_of_atoms": 0.562, "formation_energy_eV_per_atom": -2.798, "structure_is_from": "OQMD"}, {"formula": "TcF6", "space_group": "Pnma", "share_of_atoms": 0.438, "formation_energy_eV_per_atom": -2.158, "structure_is_from": "the Materials Project"}], "energy_above_that_mixture_meV_per_atom": -29}, "structure": {"cell": {"a": 5.146, "c": 5.021}, "sites": [["Na", "1a", 0, 0, 0], ["Tc", "1d", "1/3", "2/3", 0.5], ["F", "6l", 0.0413, 0.3721, 0.2779]], "relaxed_in": "r²SCAN", "before_relaxation": {"source": "a calculated one from the Alexandria database", "space_group": "P312", "cell": {"a": 5.314, "c": 5.053}, "sites": [["Na", "1a", 0, 0, 0], ["Tc", "1d", "1/3", "2/3", 0.5], ["F", "6l", 0.0454, 0.3727, 0.2795]]}}, "notes_on_the_results": {"notes": ["The lowest orders that were compared lie within 1 meV per magnetic atom of each other, so in this method the crystal would order only below about 10 K, if at all, unless other pairs of spins couple more strongly.", "Through its 6 F, Na shares corners with 6 Tc. Through its 6 F, Tc shares corners with 6 Na.", "Another structure of this formula, one from Alexandria in space group R-3, lies 2 meV per atom below the crystal, which counts as a tie, and its volume is about 5% larger.", "The magnetic order is undecided, since the lowest states are too close to rank with confidence.", "The gap depends on the order: in r²SCAN and on the same k-points, another state, with a net moment of 2.0 μB per formula unit, has a gap that is 0.12 eV narrower.", "Without a U, the gap in r²SCAN of a compound with moments on an open d shell can be several times too narrow."]}, "run_times": {"relaxation_and_ground_state": ["The learned potential PET-MAD, first guess at the structure, which DFT may not use (8 atoms): 13 s on 4 vCPUs (AMD EPYC).", "r²SCAN single point, 8 runs: from 8 s (8 atoms, 6×6×6 k-mesh, light settings) to 25 s (8 atoms, 8×8×8 k-mesh, spin-polarised) on 4 vCPUs (Intel Xeon), summing to 2.0 min.", "r²SCAN single point, 4 runs (spin-polarised): from 7 s (16 atoms, 96 k-points, light settings) to 36 s (32 atoms, 48 k-points, light settings) on 16 vCPUs (Intel Xeon), summing to 66 s.", "r²SCAN relaxation (8 atoms, 6×6×6 k-mesh, spin-polarised, 6 steps): 14 s on 16 vCPUs (Intel Xeon).", "r²SCAN single point with band energies, 2 runs (16 atoms, 196 k-points, spin-polarised): 12 s (bands at 20 k-points) and 18 s (bands at 73 k-points) on 16 vCPUs (Intel Xeon).", "Together these used 38 vCPU-minutes."]}}